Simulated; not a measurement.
{"material": "A free film of monoclinic (P2₁/c) Hf0.5Zr0.5O2 with (001) faces, 6 layers of cations thick, in a 2×1 cell, at its crystal's own lattice, bare, doped with 1 × (2 Lu for Hf and 1 O vacancy) in the cell", "series": ["A free film of Hf0.5Zr0.5O2, 6 layers of cations thick, with 4 in each, at its crystal's own lattice, doped with 1 × (2 Lu for Hf and 1 O vacancy) in the cell. What changes is the phase and its face.", "A free film of monoclinic (P2₁/c) Hf0.5Zr0.5O2 with (001) faces, 6 layers of cations thick, in a 2×1 cell, at its crystal's own lattice, bare, doped with 1 × (a dopant's neutral group) in the cell. What changes is the dopant.", "A free film of a compound in the phase monoclinic (P2₁/c) with (001) faces, 6 layers of cations thick, in a 2×1 cell, at its crystal's own lattice, bare, doped with 1 × (2 Lu for the host's cation and 1 O vacancy) in the cell. What changes is the compound."], "method": "Plane-wave PAW DFT in VASP 6.6.1, with static nuclei and a 600 eV cutoff, on a neutral periodic film of Zr12Hf10Lu2O47 with 14 Å of vacuum and a dipole correction. It was cut from the crystal's r²SCAN+rVV10 structure (indexed on a cell of 5.109, 5.208 and 5.269 Å at 90.0°, 99.2° and 90.0°), with a face of 10.217 × 5.208 Å at 90.0°. Hf and Zr fill alternate planes, which cross the film. The 4f shell of Lu is held in the core. Energies are on a 1×2 k-mesh that is shifted off Γ. Levels are on a 1×2 one with Γ, which can miss a band's edge, and so are HSE06's energies, as differences from r²SCAN+rVV10's. One-shot HSE06 is HSE06's energy and levels on r²SCAN+rVV10's orbitals, without self-consistency. There is no vibrational energy, substrate or electrode. The cell has 24 cation sites, 4 in each layer, so the dopants aren't dilute. At each depth the learned potential PET-MAD, with an electrostatic term of ours, searched their sites and surroundings, from the undoped film's r²SCAN+rVV10 structure. The dopants stay in the named layers of cations, or for an anion beside them, and anything that only balances their charge may lie about a layer further. The middle is only 2 layers under a face's, so it isn't the bulk. It is both central layers, which dopants may share, so the sign of the vacuum's step there can depend on which the search took. A dopant may also take a Zr's place, and that Zr then takes a nearby Hf's in its layer. r²SCAN+rVV10 relaxed the lowest few, with every atom free and steps from PET-MAD, and the other functionals' values are single points on the lowest that keeps the phase, or failing that the lowest. For the solution energy the undoped film takes up 2 cations of bixbyite Lu2O3 and gives off 2 cations of monoclinic HfO2. By our own mark, a doped film keeps its phase if the bonds of the half of its cations that lie furthest from the dopants are, as vectors, within 0.16 Å of the undoped film's on average.", "known_errors": ["r²SCAN+rVV10's segregation energies, against 4 estimated from annealed surfaces (Y in ZrO2 and Al2O3, Ca in MgO and Mg in Al2O3): 143% off on average (our mark is 50%), and 3 are too large in size; 4 of 4 have the right sign. This missed our marks. Their trends across dopants, and the solution energies, are unchecked.", "The crystals' ionisation energies in HSE06, one-shot or self-consistent, against 9 from photoemission on oxides and GaN: 7% off on average (our mark is 10%), and 3 are too large in size; the changes between them are 71% off (mark 50%), and 24 of 27 go the right way. This missed our marks.", "A search with twice the effort, from another seed, found a lower form, by over 0.05 eV a cell, in 3 of 35 of the dopants' depths that keep their phase. The largest gain was 1.05 eV a cell, or 70% of their mean solution energy.", "In PBEsol, Quantum ESPRESSO's energies for each area differ from VASP's by 1.1% on average, in 82 of our bare films.", "On average over the 306 of our bare Hf0.5Zr0.5O2 films that had both, one-shot HSE06 differs from self-consistent HSE06 by 0.2% in the energy for each area, +0.05 eV (+0.6%) in the ionisation energy and +0.13 eV (+2.4%) in the gap.", "A dopant's own empty level may be further off. One-shot gaps are wider than self-consistent ones by 10% in TiO2, 32% in CeO2, and within 5% of them in our other compounds that had both.", "A doped film often has several nearly tied forms, and which is lowest can change the vacuum's step by 1 eV, or as much as its whole size."], "doubts": ["Some of these results are doubtful; see the notes after them."], "thickness_at_the_crystal's_density_nm": 1.56, "segregation_energy_eV_per_Lu": {"about": "The film's energy with the dopants there, over that with them in its middle.", "in the top layer": {"r²SCAN+rVV10": -0.582, "r²SCAN": -0.543, "PBEsol": -0.604, "LDA": -0.73, "one-shot HSE06": -0.57, "methods_agree_on_the_sign": "yes"}, "in the second layer": {"r²SCAN+rVV10": -0.465, "r²SCAN": -0.509, "PBEsol": -0.555, "LDA": -0.512, "one-shot HSE06": -0.636, "methods_agree_on_the_sign": "yes"}}, "about_the_edges": "Against the vacuum beside each face. The film's own edges are its last filled and first empty levels, wherever in the film they lie.", "the_undoped_film's_own_edges_eV": {"r²SCAN+rVV10": {"top": {"ionisation_energy": 7.33, "electron_affinity": 3.25}, "bottom": {"ionisation_energy": 7.81, "electron_affinity": 3.73}, "gap": 4.08}, "one-shot HSE06": {"top": {"ionisation_energy": 8.1, "electron_affinity": 2.8}, "bottom": {"ionisation_energy": 8.58, "electron_affinity": 3.28}, "gap": 5.3}}, "about_the_sites": "Coordinations are Hoppe's effective ones, with their weighted bond lengths, and charges are Bader's. A vacancy's place is the undoped film's O site that is left over when the others are paired with the doped film's anions. Those often move so that two or more sites share the vacancy, and another of them, a few Å away, could then as well have been given.", "with_the_dopants": {"in the top layer": {"search": "PET-MAD relaxed 805 starts, of which 0 left the phase, and r²SCAN+rVV10 relaxed 3. Of PET-MAD's starts, 9 came from the forms that like dopants or hosts take. The others ended +0.00 and +0.00 eV from this one.", "r²SCAN+rVV10_change_in_the_bonds_far_from_them_A": 0.03, "that_change_in_each_layer_from_the_top_A": [0.65, 0.17, 0.08, 0.04, 0.02, 0.02], "solution_energy_eV_per_Lu": {"r²SCAN+rVV10": -0.04, "r²SCAN": 0.04, "PBEsol": -0.073, "LDA": -0.241, "one-shot HSE06": 0.053, "methods_agree_on_the_sign": "no"}, "change_from_the_undoped_film_in_the_top's_vacuum_over_the_bottom's_eV": {"r²SCAN+rVV10": -0.4, "r²SCAN": -0.4, "PBEsol": -0.41, "LDA": -0.39}, "the_film's_own_edges_eV": {"r²SCAN+rVV10": {"top": {"ionisation_energy": 6.88, "electron_affinity": 2.88}, "bottom": {"ionisation_energy": 7.76, "electron_affinity": 3.76}, "gap": 4.0}, "one-shot HSE06": {"top": {"ionisation_energy": 7.65, "electron_affinity": 2.39}, "bottom": {"ionisation_energy": 8.53, "electron_affinity": 3.27}, "gap": 5.26}}, "r²SCAN+rVV10_sites": [{"what": "Lu", "depth_under_the_top_layer_A": 0.05, "coordination": 4.4, "bond_A": 2.123, "bader_charge_e": 2.1}, {"what": "Lu", "depth_under_the_top_layer_A": 0.41, "distances_to_those_before_A": [4.09], "coordination": 4.6, "bond_A": 2.158, "bader_charge_e": 2.07}, {"what": "O vacancy", "depth_under_the_top_layer_A": -1.21, "distances_to_those_before_A": [2.32, 3.11]}]}, "in the second layer": {"search": "PET-MAD relaxed 827 starts, of which 3 left the phase, and r²SCAN+rVV10 relaxed 7. Of PET-MAD's starts, 31 came from the forms that like dopants or hosts take. The others ended +0.02, +0.59, +0.82, +1.04, +1.09 and +1.14 eV from this one.", "r²SCAN+rVV10_change_in_the_bonds_far_from_them_A": 0.02, "that_change_in_each_layer_from_the_top_A": [0.92, 0.49, 0.1, 0.04, 0.02, 0.01], "solution_energy_eV_per_Lu": {"r²SCAN+rVV10": 0.077, "r²SCAN": 0.074, "PBEsol": -0.024, "LDA": -0.022, "one-shot HSE06": -0.013, "methods_agree_on_the_sign": "too close to tell"}, "change_from_the_undoped_film_in_the_top's_vacuum_over_the_bottom's_eV": {"r²SCAN+rVV10": -0.03, "r²SCAN": -0.03, "PBEsol": -0.03, "LDA": -0.02}, "the_film's_own_edges_eV": {"r²SCAN+rVV10": {"top": {"ionisation_energy": 7.61, "electron_affinity": 3.38}, "bottom": {"ionisation_energy": 8.12, "electron_affinity": 3.89}, "gap": 4.23}, "one-shot HSE06": {"top": {"ionisation_energy": 8.36, "electron_affinity": 2.94}, "bottom": {"ionisation_energy": 8.87, "electron_affinity": 3.44}, "gap": 5.42}}, "r²SCAN+rVV10_sites": [{"what": "Lu", "depth_under_the_top_layer_A": 2.23, "coordination": 6.1, "bond_A": 2.244, "bader_charge_e": 2.18}, {"what": "Lu", "depth_under_the_top_layer_A": 2.43, "distances_to_those_before_A": [4.83], "coordination": 5.6, "bond_A": 2.206, "bader_charge_e": 2.11}, {"what": "O vacancy", "depth_under_the_top_layer_A": -1.02, "distances_to_those_before_A": [4.74, 3.83]}]}, "in the middle": {"search": "PET-MAD relaxed 856 starts, of which 184 left the phase, and r²SCAN+rVV10 relaxed 3. Of PET-MAD's starts, 31 came from the forms that like dopants or hosts take. The others ended +0.04 and +0.11 eV from this one.", "r²SCAN+rVV10_change_in_the_bonds_far_from_them_A": 0.14, "that_change_in_each_layer_from_the_top_A": [0.06, 0.11, 0.27, 0.43, 0.33, 0.26], "solution_energy_eV_per_Lu": {"r²SCAN+rVV10": 0.542, "r²SCAN": 0.583, "PBEsol": 0.531, "LDA": 0.489, "one-shot HSE06": 0.623, "methods_agree_on_the_sign": "yes"}, "change_from_the_undoped_film_in_the_top's_vacuum_over_the_bottom's_eV": {"PBEsol": -0.14, "LDA": -0.13}, "the_film's_own_edges_eV": {"r²SCAN+rVV10": {"top": {"ionisation_energy": 7.35, "electron_affinity": 3.32}, "bottom": {"ionisation_energy": 7.99, "electron_affinity": 3.96}, "gap": 4.03}, "one-shot HSE06": {"top": {"ionisation_energy": 8.11, "electron_affinity": 2.84}, "bottom": {"ionisation_energy": 8.76, "electron_affinity": 3.48}, "gap": 5.27}}, "r²SCAN+rVV10_sites": [{"what": "Lu", "depth_under_the_top_layer_A": 7.93, "coordination": 5.6, "bond_A": 2.163, "bader_charge_e": 2.09}, {"what": "Lu", "depth_under_the_top_layer_A": 7.72, "distances_to_those_before_A": [3.46], "coordination": 6.8, "bond_A": 2.229, "bader_charge_e": 2.13}, {"what": "O vacancy", "depth_under_the_top_layer_A": 7.25, "distances_to_those_before_A": [2.11, 3.74]}]}}, "r²SCAN+rVV10_structure_with_the_dopants_in_the_top_layer": {"cell_A": [[10.217, 0.0, 0.0], [0.0, 5.208, 0.0], [0.0, 0.0, 29.4]], "fractional_positions": {"O": "0.7059 0.6803 0.7617; 0.9391 0.1833 0.7492; 0.5613 0.1327 0.7410; 0.4136 0.6311 0.7132; 0.9156 0.7136 0.6994; 0.2296 0.2492 0.6842; 0.7364 0.2614 0.6780; 0.1895 0.7621 0.6735; 0.6796 0.7695 0.6705; 0.4922 0.2976 0.6560; 0.9944 0.3075 0.6516; 0.4474 0.8453 0.6246; 0.9606 0.8164 0.6109; 0.2680 0.2553 0.5943; 0.7729 0.2699 0.5898; 0.2274 0.7422 0.5844; 0.7242 0.7579 0.5827; 0.5404 0.1903 0.5647; 0.0433 0.1860 0.5631; 0.4975 0.6860 0.5272; 0.0010 0.6871 0.5227; 0.3127 0.2463 0.5051; 0.8130 0.2495 0.5021; 0.2678 0.7607 0.4957; 0.7687 0.7598 0.4930; 0.5813 0.3132 0.4757; 0.0832 0.3128 0.4749; 0.5501 0.8070 0.4337; 0.0463 0.8086 0.4314; 0.3542 0.2561 0.4162; 0.8536 0.2612 0.4143; 0.3114 0.7453 0.4076; 0.8125 0.7565 0.4026; 0.1188 0.2060 0.3871; 0.6174 0.2271 0.3863; 0.1181 0.7395 0.3370; 0.6143 0.7807 0.3348; 0.8873 0.2624 0.3291; 0.3715 0.1851 0.3281; 0.3745 0.6951 0.3232; 0.8703 0.7675 0.3120; 0.1582 0.2923 0.2951; 0.6514 0.3386 0.2935; 0.1006 0.7929 0.2467; 0.3883 0.8490 0.2424; 0.6680 0.8359 0.2411; 0.8985 0.2883 0.2383", "Zr": "0.7916 0.9719 0.7286; 0.5962 0.4873 0.7189; 0.3276 0.5358 0.6427; 0.8375 0.5551 0.6390; 0.3772 0.9655 0.5530; 0.8826 0.9643 0.5493; 0.4213 0.5466 0.4628; 0.9232 0.5433 0.4601; 0.4650 0.9585 0.3731; 0.9691 0.9641 0.3700; 0.0066 0.5194 0.2772; 0.5314 0.6547 0.2734", "Lu": "0.0587 0.4417 0.7141; 0.3955 0.0220 0.7018", "Hf": "0.1190 0.0364 0.6280; 0.6270 0.0579 0.6251; 0.1606 0.4597 0.5373; 0.6631 0.4634 0.5362; 0.2035 0.0428 0.4480; 0.7055 0.0544 0.4467; 0.2509 0.4475 0.3587; 0.7388 0.4817 0.3567; 0.2454 0.9372 0.2845; 0.7833 0.0732 0.2740"}}, "notes_on_the_results": {"doubts": ["With the host's own atoms put back, the film with the dopants in the second layer relaxes in PET-MAD to 0.72 eV over the undoped film, so its values probably include a lasting rearrangement of the host.", "With the dopants in the second layer, the O vacancy has ended at or partly at the top face, so the values there include its own segregation."]}, "run_times": ["a crystal's r²SCAN+rVV10 relaxation in VASP, with steps from PET-MAD, 7 runs (12 to 24 atoms): 246 to 776 s each on 16 vCPUs (AMD EPYC, Intel Xeon).", "a search of the faces with the learned potential PET-MAD, 4 runs (36 to 72 atoms): 219 to 600 s each on 16 vCPUs (AMD EPYC, Intel Xeon).", "a film's r²SCAN+rVV10 relaxation in VASP, with steps from PET-MAD, 17 runs (36 to 72 atoms): 715 to 2,191 s each on 16 vCPUs (AMD EPYC, Intel Xeon).", "a search of the dopants' sites with the learned potential PET-MAD, 12 runs (71 atoms): 260 to 521 s each on 32 vCPUs (AMD EPYC, Intel Xeon).", "a search of the dopants' sites with the learned potential PET-MAD, 14 runs (71 atoms): 22 to 164 s each on 8 vCPUs (AMD EPYC, Intel Xeon).", "a film's single points in VASP, in r²SCAN+rVV10, r²SCAN, PBEsol and the LDA, with Bader's charges by critic2, 4 runs (71 to 72 atoms): 1,999 to 4,317 s each on 16 vCPUs (AMD EPYC, Intel Xeon).", "a film's one-shot HSE06 single point in VASP, after one in r²SCAN+rVV10, 4 runs (71 to 72 atoms): 625 to 1,223 s each on 16 vCPUs (AMD EPYC).", "a crystal's single points in VASP, in r²SCAN+rVV10, r²SCAN, PBEsol and the LDA, with Bader's charges by critic2 (24 atoms): 379 s on 8 vCPUs (AMD EPYC).", "a crystal's one-shot HSE06 single point in VASP, after one in r²SCAN+rVV10, 2 runs (24 to 40 atoms): 148 to 975 s each on 16 vCPUs (AMD EPYC).", "a crystal's r²SCAN+rVV10 relaxation in VASP, with steps from PET-MAD (40 atoms): 1,282 s on 32 vCPUs (Intel Xeon).", "a crystal's single points in VASP, in r²SCAN+rVV10, r²SCAN, PBEsol and the LDA, with Bader's charges by critic2 (40 atoms): 1,402 s on 32 vCPUs (Intel Xeon).", "a crystal's single points in VASP, in r²SCAN+rVV10, r²SCAN, PBEsol and the LDA, with Bader's charges by critic2 (12 atoms): 176 s on 16 vCPUs (AMD EPYC).", "a crystal's one-shot HSE06 single point in VASP, after one in r²SCAN+rVV10 (12 atoms): 135 s on 8 vCPUs (AMD EPYC)."]}